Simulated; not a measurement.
{"formula": "Cs2Hg2ThI6", "space_group": "C2/m", "property": "electric field gradients and quadrupole couplings", "method": {"name": "r²SCAN+rVV10", "program": "dft", "known_error": "These runs use's own PAW data, which differ from the ground state's."}, "notes": ["The gradients are for atoms at rest. Vzz is the tensor's principal value of largest size. A coupling is the size of eQVzz/h, for the isotope's tabulated quadrupole moment Q (Stone, IAEA, INDC(NDS)-0833, 2021). A site's number counts its element's sites in the structure's order.", "Spin–orbit coupling is left out, which can move the gradients at and beside Hg, Th and I. In our tests it moved some heavy elements' by next to nothing, and Bi's in Bi₂Se₃ by over half.", "We haven't compared a gradient at Hg and Th with measurement, so the known error doesn't cover it.", "The remaining notes are on the crystal's structure and ground state.", "The gap of a halide in r²SCAN+rVV10 is typically 25 to 35% too narrow, by our tests."], "caution": "Some of these results are doubtful; see the notes after them.", "structure": {"cell": {"a": 9.225, "b": 17.224, "c": 7.498, "beta": 120.71}, "sites": [["Cs", "4g", 0, 0.3216, 0], ["Hg", "4h", 0, 0.192, 0.5], ["Th", "2a", 0, 0, 0], ["I", "4i", 0.2046, 0, 0.7794], ["I", "8j", 0.2453, 0.1271, 0.2791]], "relaxed_in": "r²SCAN+rVV10", "starting_structure": "a calculated one from the Alexandria database"}, "values": {"sites": {"Cs": {"Vzz_1e21_V_per_m2": -3.04, "asymmetry": 0.49, "isotope": "133Cs", "quadrupole_coupling_size_MHz": 0.252, "highest_NQR_line_MHz": 0.053}, "Hg": {"Vzz_1e21_V_per_m2": 7.24, "asymmetry": 0.2, "Vzz_axis": "at 86° to its shortest bond (to I)", "isotope": "201Hg", "quadrupole_coupling_size_MHz": 67.7, "highest_NQR_line_MHz": 34.1}, "Th": {"Vzz_1e21_V_per_m2": 9.92, "asymmetry": 0.72, "isotope": "229Th", "quadrupole_coupling_size_MHz": 746, "highest_NQR_line_MHz": 207}, "I1": {"Vzz_1e21_V_per_m2": 10.6, "asymmetry": 0.94, "isotope": "127I", "quadrupole_coupling_size_MHz": 177, "highest_NQR_line_MHz": 47.2}, "I2": {"Vzz_1e21_V_per_m2": 10.7, "asymmetry": 0.36, "isotope": "127I", "quadrupole_coupling_size_MHz": 178, "highest_NQR_line_MHz": 52.0}}}, "ground_state": {"method": "r²SCAN+rVV10", "program": "dft", "energy_above_hull_meV_per_atom": 114, "magnetic_order": "none"}, "notes_on_the_results": {"notes": ["Where the asymmetry is near 1, Vzz's sign and axis say little.", "The remaining notes are on the crystal's structure and ground state.", "The crystal's relaxation moved far from the starting structure.", "The crystal's strongest bonds, judged by their lengths, formed layers before its relaxation, and now form a three-dimensional network."]}, "run_times": {"this_property": ["r²SCAN+rVV10 single point with electric field gradients (11 atoms, 80 k-points): 92 s on 4 vCPUs (Intel Xeon)."]}}